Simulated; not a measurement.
{"formula": "MgNiPdZn", "space_group": "I-4m2", "property": "electric field gradients and quadrupole couplings", "method": {"name": "r²SCAN", "program": "our DFT code", "known_error": "In our tests on 74 crystals, 83 quadrupole couplings of various elements lay typically 10% from the measured ones, and within 25% four times in five, though small ones can be far off."}, "notes": ["The gradients are for atoms at rest. Vzz is the tensor's principal value of largest size. A coupling is the size of eQVzz/h, for the isotope's tabulated quadrupole moment Q (Stone, IAEA, INDC(NDS)-0833, 2021).", "The gradient at Pd is what is left of large parts that cancel. In our repeats of gradients over 0.3 × 10²¹ V/m² that passed our other checks, our DFT code's and VASP's sizes differed by over a quarter at 3 of 36 sites of Pd and 12 of 55 of Pt.", "The gradient at Ni is less sure than the known error says. In our repeats of gradients over 0.3 × 10²¹ V/m² that passed our other checks, our DFT code's and VASP's sizes differed by over a quarter at 17 of 48 sites of Ni and 12 of 44 of Ir, against 4% of all others."], "caution": "Some of these results are doubtful; see the notes after them.", "values": {"sites": {"Mg": {"Vzz_1e21_V_per_m2": -0.41, "asymmetry": 0.0, "isotope": "25Mg", "quadrupole_coupling_size_MHz": 1.99, "highest_NQR_line_MHz": 0.596}, "Ni": {"Vzz_1e21_V_per_m2": 2.41, "asymmetry": 0.0, "isotope": "61Ni", "quadrupole_coupling_size_MHz": 9.42, "highest_NQR_line_MHz": 4.71}, "Pd": {"Vzz_1e21_V_per_m2": 4.49, "asymmetry": 0.0, "isotope": "105Pd", "quadrupole_coupling_size_MHz": 71.6, "highest_NQR_line_MHz": 21.5}, "Zn": {"Vzz_1e21_V_per_m2": -1.65, "asymmetry": 0.0, "Vzz_axis": "along c", "isotope": "67Zn", "quadrupole_coupling_size_MHz": 4.88, "highest_NQR_line_MHz": 1.46}}}, "structure": {"cell": {"a": 4.041, "c": 6.674}, "sites": [["Mg", "2a", 0, 0, 0], ["Ni", "2c", 0, 0.5, 0.25], ["Pd", "2d", 0, 0.5, 0.75], ["Zn", "2b", 0, 0, 0.5]], "relaxed_in": "r²SCAN", "starting_structure": "a calculated one from the Alexandria database"}, "ground_state": {"method": "r²SCAN", "program": "our DFT code", "energy_above_hull_meV_per_atom": 90, "magnetic_order": "none"}, "notes_on_the_results": {"notes": ["At Mg, Ni and Pd, a coarser mesh of k-points may change the gradient by up to a quarter, or by 0.04 × 10²¹ V/m² where it is small."]}, "run_times": {"this_property": ["Our DFT code, r²SCAN single point with electric field gradients (4 atoms, 19,200 k-points): 70 s on 16 vCPUs (Intel Xeon).", "Our DFT code, r²SCAN single point with electric field gradients (4 atoms, 20×20×20 k-mesh): 57 s on 4 vCPUs (Intel Xeon).", "Together these used 22 vCPU-minutes."]}}